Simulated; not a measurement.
{"formula": "La4Zr3O12", "space_group": "P-1", "property": "band gap under pressure", "method": {"name": "r²SCAN, from cells of slightly less and more volume with the shape and atoms relaxed, at 0 K", "program": "dft", "known_error": "In our tests of r²SCAN on nine mostly stiff crystals without moments, the gap's dE/d ln V was on average 1.0 eV from the measured one and its dE/dP 7 meV per GPa, though a soft crystal's error per GPa can be many times that."}, "notes": ["The remaining notes are on the crystal's structure and ground state.", "The gap in r²SCAN is typically 20 to 30% too narrow, by our tests."], "caution": "The crystal's structure or ground state is in some doubt; see the notes after the results.", "values": {"gap_slope_with_pressure_meV_per_GPa": 15.2, "gap_slope_with_log_volume_eV": -2.32, "least_direct_gap_slope_with_log_volume_eV": -2.37, "hydrostatic_bulk_modulus_GPa": 153}, "structure": {"cell": {"a": 6.545, "b": 6.63, "c": 6.856, "alpha": 99.53, "beta": 97.07, "gamma": 100.71}, "sites": [["La", "2i", 0.2941, 0.1359, 0.6011], ["La", "2i", 0.3801, 0.701, 0.871], ["Zr", "1a", 0, 0, 0], ["Zr", "2i", 0.1546, 0.5958, 0.3372], ["O", "2i", 0.006, 0.3111, 0.1427], ["O", "2i", 0.0803, 0.8875, 0.2807], ["O", "2i", 0.1611, 0.4363, 0.5769], ["O", "2i", 0.3059, 0.0599, 0.9381], ["O", "2i", 0.3943, 0.8055, 0.5568], ["O", "2i", 0.4108, 0.5848, 0.1891]], "relaxed_in": "r²SCAN", "starting_structure": "a guess, made by putting other elements into another crystal's structure, and relaxing or resizing it with learned potentials"}, "ground_state": {"method": "r²SCAN", "program": "dft", "energy_above_hull_meV_per_atom": 41, "band_gap_eV": 4.37, "magnetic_order": "none"}, "notes_on_the_results": {"notes": ["With 2% less and more volume (steps of 0.02 in ln V), and the shape and atoms relaxed, the pressure changes by +3.19 and −2.92 GPa, which is a bulk modulus of 153 GPa. Each 1% of volume changes a by 0.29%, b by 0.29% and c by 0.42%, and the angles too.", "The r²SCAN gap changes by +46 meV when squeezed and by −47 meV when stretched, so dE/d ln V is −2.32 eV and dE/dP is 15.2 meV per GPa.", "The least direct gap changes by +47 meV when squeezed and by −48 meV when stretched, so its dE/d ln V is −2.37 eV and its dE/dP is 15.5 meV per GPa.", "The remaining notes are on the crystal's structure and ground state.", "Learned potentials relaxed some other structures of this formula and put them higher, and DFT didn't calculate them, so one may still be lower."]}, "run_times": {"this_property": ["r²SCAN relaxation in a fixed cell, 9 runs (19 atoms, 150 k-points): from 20 s (3 steps) to 42 s (5 steps) on 16 vCPUs, summing to 5.1 min.", "r²SCAN single point with band energies, 3 runs (19 atoms, 36 k-points, bands at 97 k-points): 11 to 14 s each on 16 vCPUs (AMD EPYC), summing to 37 s.", "Together these used 91 vCPU-minutes."]}}